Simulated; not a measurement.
{"formula": "LaFeIrO6", "space_group": "P312", "property": "magnetic ordering temperature, exchange couplings and magnons", "method": {"name": "r²SCAN linear response, with a classical Monte Carlo", "program": "The DFT code and UppASD 6.0.2"}, "notes": ["The spins are turned slightly, with all the electrons free to relax, and the energy is mapped on E = −Σ J e·e over pairs of unit vectors, so a positive J favours parallel spins.", "The magnons are from linear spin-wave theory without anisotropy.", "The response leaves out the U with which the crystal was relaxed.", "The Curie–Weiss temperature is much rougher than an ordering temperature, and can have the wrong sign where couplings compete.", "A coupling's neighbours are the number of such pairs that an atom of its first site has, on average.", "The values leave out spin–orbit coupling.", "The remaining notes are on the crystal's structure and ground state.", "The magnetic orders were compared without spin–orbit coupling, which is strong on Ir, and can change which is lowest.", "r²SCAN+U can choose the wrong magnetic order, or give one to a crystal that really has none."], "caution": "Some of these results are doubtful; see the notes after them.", "structure": {"cell": {"a": 5.201, "c": 5.139}, "sites": [["La", "1a", 0, 0, 0], ["Fe", "1d", "1/3", "2/3", 0.5], ["Ir", "1f", "2/3", "1/3", 0.5], ["O", "6l", -0.0116, 0.3651, 0.7093]], "relaxed_in": "r²SCAN+U (U = 2.5 eV on Fe)", "starting_structure": "a guess, made by putting other elements into another crystal's structure, and relaxing or resizing it with learned potentials"}, "values": {"neel_temperature_K": 174, "mean_field_temperature_K": 392, "curie_weiss_temperature_K": -432, "model_keeps_the_order": true, "magnon_bandwidth_meV": 55, "fastest_magnon_speed_km_per_s": 7.6, "slowest_magnon_speed_km_per_s": 5.5, "mean_spins_with_what_they_induce_μB": {"Fe": 4.66, "Ir": 2.61}, "chief_couplings": [{"pair": "Fe–Ir", "distance_Å": 3.0, "neighbours": 3, "spins": "opposed", "J_meV": -38.5}, {"pair": "Ir–Ir", "distance_Å": 5.14, "neighbours": 2, "spins": "opposed", "J_meV": -2.8}, {"pair": "Ir–Ir", "distance_Å": 5.2, "neighbours": 6, "spins": "parallel", "J_meV": -6.4}, {"pair": "Ir–Ir", "distance_Å": 7.31, "neighbours": 6, "spins": "opposed", "J_meV": -1.3}, {"pair": "Ir–Ir", "distance_Å": 7.31, "neighbours": 6, "spins": "opposed", "J_meV": 0.1}]}, "ground_state": {"method": "r²SCAN+U", "program": "dft", "energy_above_hull_meV_per_atom": 10, "magnetic_order": "antiferromagnetic"}, "notes_on_the_results": {"notes": ["In this calculation it is an insulator, with a gap of 0.34 eV. That is judged on a k-mesh, between whose points so narrow a gap may close.", "All of one atom's couplings add up to: Fe +113, Ir +88.5 meV. In such a sum each counts as positive where it favours this order. The model fades them out between 7 and 14 Å, and each sum is of the faded ones, though the chief couplings are given whole. In the model, parallel spins lie 121 meV per spin above this order, with the structure held.", "In the model this order is stable against every small turn, so no spiral, canting or other order lies lower.", "The response is on a k-mesh of 196 points, with a smearing of 0.05 eV.", "Moments on 4d and 5d elements, here Ir, often shrink when they're turned far, which this model leaves out.", "With the same couplings, quantum spins that all had one S would have mean-field and Curie–Weiss temperatures (S + 1)/S times as large as these classical ones. But the model's moments differ in size, and if the real spins do too, no such factor holds.", "For Cr, Mn, Fe and Ni, r²SCAN's couplings are usually too strong (judging by Alaei et al., arXiv:2504.15764). Classical spins order too low, which partly hides that in the temperature.", "The remaining notes are on the crystal's structure and ground state.", "The crystal has moments on Ir, which has no U, and in our tests on such compounds the gap in r²SCAN+U was typically a third of HSE06's."]}, "run_times": {"this_property": ["r²SCAN single point (18 atoms, 75 k-points, spin-polarised, light settings): 22 s on 4 vCPUs (AMD EPYC).", "r²SCAN single point with exchange couplings (18 atoms, 196 k-points, spin-polarised): 7.5 min on 16 vCPUs (Intel Xeon).", "UppASD, classical Heisenberg Monte Carlo temperature scan with the model's ground state and spin waves (4 spins and 374 couplings per cell, supercells of some thousands of spins): 2.4 min on 2 vCPUs (AMD EPYC).", "Together these used 2.1 vCPU-hours."]}}